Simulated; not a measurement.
{"layers_of": "CO", "formula": "CO", "series": "Only the coverage changes.", "face": "CsCl-type RuSi(110)", "about": "Part of a network of reactions for the thermal atomic layer deposition of RuSi on itself. The slab was cut from the crystal at rev-vdW-DF2's lattice (a = 2.931 Å), and is 6.3 Å thick, with its lowest 50% of atoms held and Ru and Si outermost. In rev-vdW-DF2 it had the lowest surface energy of 8 endings of 5 low-index faces that aren't polar, each in its smallest cell, at chemical potentials midway between those of the film's equilibria with its two neighbouring solids. In rev-vdW-DF2's tests of this slab with Cl, CO and an adatom, a finer k-mesh than the energies' moved an energy of adsorption by up to 0.03 eV (1.5%), a wider cell (where the site was the same) by 0.02 eV (1.1%), and more held layers by 0.04 eV (2.2%), where the percentages are of those energies' mean size. The film is taken to be this form of the crystal, though it may grow in another, or be amorphous.", "method": "Plane-wave PAW DFT in our DFT code. rev-vdW-DF2 made the structures and vibrations, from starts that learned potentials proposed, and r²SCAN+rVV10, optB88-vdW and RPBE are single points on those structures. optB88-vdW is close kin to rev-vdW-DF2, so their agreement shows little. RPBE has no dispersion, so it binds large fragments too weakly, to the slab and to each other. A star marks what is adsorbed. Energies are electronic, with no zero-point energy unless they say so. PET-MAD ran with D3 dispersion. The slab is Ru32Si32, with its lowest 32 atoms held, in a cell of 0.97 nm² by 22.5 Å, with a dipole correction. Its k-mesh is 2×2 shifted for structures and 3×3 for energies, which are extrapolated from a Gaussian smearing of 0.2 eV. Each energy had a search for lower electronic states. rev-vdW-DF2's also tested for a magnet, and the other methods have spin only where it found one. Each layer is the lowest that was found with every copy whole and touching the slab, and with no atom of the slab over about 1.8 Å from its site. It has to repeat with the cell, so an order that doesn't fit is missed. Copies may not come within bonding distance, of about 1.25 single bonds, except by metal, Si or B atoms, or as bare P. Nothing here tests a layer against breaking up, or against a compound of the film.", "known_errors": ["Against 9 binding energies of H, O and small molecules on Ru, Rh and Ir, derived from measurements, the mean absolute error was 0.33 eV (29% of the mean size) in rev-vdW-DF2, 0.49 (43%) in r²SCAN+rVV10, 0.33 (29%) in optB88-vdW and 0.29 (25%) in RPBE. In rev-vdW-DF2, all of them were too strong. RPBE's error is mostly that of NH₃ and two alkanes, which it binds too weakly or not at all. In rev-vdW-DF2, 7 differences between them of over 0.2 eV (0.61 on average) were 25% off, and 100% had the right sign. So rev-vdW-DF2 missed our pass mark (0.2 eV and 25%, with differences under 50% off and 85% right in sign). Trends between faces are barely tested. No measured case had a halogen, a precursor or a large ligand, or was on Mo or a compound.", "Against the 7 densest layers seen in vacuum on Ru and Rh, the mean absolute error was 0.10 of a layer (17% of the mean size) in rev-vdW-DF2, 0.14 (23%) in r²SCAN+rVV10, 0.10 (17%) in optB88-vdW and 0.08 (14%) in RPBE. Ours end where one more molecule binds by under 30 kT, partly at assumed temperatures, and Cl's and Br's were 56% and 31% too dense in rev-vdW-DF2, though slow sticking may limit the measured ones. Against 2 measured falls of binding with coverage on Ru, the mean absolute error was 0.18 eV (41% of the mean size) in rev-vdW-DF2, 0.15 (34%) in r²SCAN+rVV10, 0.18 (40%) in optB88-vdW and 0.07 (16%) in RPBE. So rev-vdW-DF2 met our pass mark (20% in the layers, and 0.2 eV and 50% in the falls). No measured case was of a large ligand, or on Mo or a compound.", "For 42 random fragments and faces, a search twice as long from another seed differed by 0.010 eV a copy on average over 216 counts (4% of their mean change with coverage), and 0.24 at worst, where no atom of the slab had moved by over 0.8 Å. Where one had, it was 0.037 eV a copy on average over 69 counts (11% of their mean change with coverage), and 0.23 at worst.", "In 54 random cases with no spin in the narrower cells, VASP's r²SCAN+rVV10 gave the changes in a copy's mean energy with coverage within 0.011 eV of this program's on average (2.4% of their mean size), and 0.05 eV at worst."], "search": "At each count the learned potential PET-MAD began 64 to 96 relaxations, of ordered and random arrangements and of changes to the lowest. Another learned potential also ranked the lowest, with short anneals. DFT relaxed up to 4 of each count, and a lower one may exist.", "reaction": "CO(g) → CO*", "how_to_read": "A further copy's energy is the mean for those added since the row before. Structures have z from the clean slab's highest atom. Only the last listed copy vibrates, with everything else still, and it needn't be a typical one.", "clean_face_in_rev-vdW-DF2": {"sides_Å": [[10.15, 0.0], [-3.38, 9.57]], "repeats_of_its_smallest_cell": 8, "work_function_eV": 5.14, "highest_atoms_Å": "Si 6.77 5.98 -2.09; Si 1.69 5.98 -2.09; Si 5.08 3.59 -2.09; Si 8.46 1.20 -2.09; Si 0.00 3.59 -2.09; Si 3.38 1.20 -2.09; Si 3.38 8.38 -2.09; Si -1.69 8.37 -2.09; Ru 4.23 5.98 -2.18; Ru -0.85 5.98 -2.18; Ru 2.54 3.59 -2.18; Ru 5.92 1.20 -2.18; Ru 7.61 3.59 -2.18; Ru 0.85 1.20 -2.18; Ru 0.85 8.37 -2.18; Ru 5.92 8.37 -2.18; Si 5.08 7.18 0.00; Si 0.00 7.18 0.00; Si 3.39 4.79 0.00; Si 6.77 2.39 0.00; Si -1.69 4.79 0.00; Si 1.69 2.39 0.00; Si 5.08 0.00 0.00; Si 0.00 0.00 0.00; Ru 5.92 4.79 -0.15; Ru 0.85 4.79 -0.15; Ru 4.23 2.39 -0.15; Ru 7.62 0.00 -0.15; Ru -0.85 2.39 -0.15; Ru 2.54 0.00 -0.15; Ru 2.54 7.18 -0.15; Ru -2.54 7.18 -0.15"}, "layers": [{"copies": 1, "per_nm²": 1.0, "each_further_copy_eV": {"rev-vdW-DF2": -1.77, "r²SCAN+rVV10": -1.87, "optB88-vdW": -1.72, "RPBE": -1.4, "range": "0.47 eV, 28% of their mean size (0.15 eV without RPBE)", "signs": "agree"}, "in_rev-vdW-DF2": {"copies_by_their_bonds": {"C to 1 Ru": 1}, "bonds_to_the_slab_Å": {"C–Ru": "1.89"}, "mean_bader_charge_e": -0.2, "work_function_eV": 5.28, "largest_move_of_a_slab_atom_Å": 0.22, "the_last_copy's_wavenumbers_cm-1": "56 61 416 427 440 1986", "structure_Å": "C 7.62 7.19 1.96; O 7.62 7.19 3.12"}}, {"copies": 4, "per_nm²": 4.1, "each_further_copy_eV": {"rev-vdW-DF2": -1.69, "r²SCAN+rVV10": -1.78, "optB88-vdW": -1.65, "RPBE": -1.27, "range": "0.51 eV, 32% of their mean size (0.13 eV without RPBE)", "signs": "agree"}, "mean_of_all_copies_eV": {"rev-vdW-DF2": -1.71, "r²SCAN+rVV10": -1.8, "optB88-vdW": -1.67, "RPBE": -1.3}, "in_rev-vdW-DF2": {"copies_by_their_bonds": {"C to 1 Ru": 4}, "bonds_to_the_slab_Å": {"C–Ru": "1.90"}, "to_the_nearest_other_copy_Å": "3.25", "mean_bader_charge_e": -0.19, "work_function_eV": 5.64, "largest_move_of_a_slab_atom_Å": 0.22, "the_last_copy's_wavenumbers_cm-1": "55 73 412 416 447 1987", "structure_Å": "C 4.39 9.65 1.96; O 4.47 9.70 3.11; C 5.76 4.70 1.96; O 5.68 4.65 3.11; C 2.53 6.99 1.96; O 2.52 6.88 3.11; C 7.63 7.37 1.96; O 7.63 7.48 3.11"}}, {"copies": 6, "per_nm²": 6.2, "each_further_copy_eV": {"rev-vdW-DF2": -1.52, "r²SCAN+rVV10": -1.59, "optB88-vdW": -1.46, "RPBE": -1.06, "range": "0.53 eV, 38% of their mean size (0.13 eV without RPBE)", "signs": "agree"}, "mean_of_all_copies_eV": {"rev-vdW-DF2": -1.65, "r²SCAN+rVV10": -1.73, "optB88-vdW": -1.6, "RPBE": -1.22}, "in_rev-vdW-DF2": {"copies_by_their_bonds": {"C to 1 Ru": 6}, "bonds_to_the_slab_Å": {"C–Ru": "1.90"}, "to_the_nearest_other_copy_Å": "3.14 to 3.15", "mean_bader_charge_e": -0.19, "work_function_eV": 5.67, "largest_move_of_a_slab_atom_Å": 0.22, "the_last_copy's_wavenumbers_cm-1": "54 81 407 414 450 1985", "structure_Å": "C 9.24 2.18 1.96; O 9.18 2.05 3.10; C 7.54 6.97 1.96; O 7.49 6.83 3.10; C 4.30 2.61 1.96; O 4.36 2.74 3.10; C -0.85 9.57 1.95; O -0.85 9.57 3.11; C 0.84 4.79 1.95; O 0.84 4.79 3.11; C 2.61 7.39 1.96; O 2.67 7.52 3.10"}}, {"copies": 8, "per_nm²": 8.2, "each_further_copy_eV": {"rev-vdW-DF2": -1.35, "r²SCAN+rVV10": -1.48, "optB88-vdW": -1.29, "RPBE": -0.72, "range": "0.76 eV, 63% of their mean size (0.19 eV without RPBE)", "signs": "agree"}, "mean_of_all_copies_eV": {"rev-vdW-DF2": -1.57, "r²SCAN+rVV10": -1.67, "optB88-vdW": -1.52, "RPBE": -1.1}, "in_rev-vdW-DF2": {"copies_by_their_bonds": {"C to 1 Ru": 8}, "bonds_to_the_slab_Å": {"C–Ru": "1.91"}, "to_the_nearest_other_copy_Å": "2.97", "mean_bader_charge_e": -0.19, "work_function_eV": 5.71, "largest_move_of_a_slab_atom_Å": 0.21, "the_last_copy's_wavenumbers_cm-1": "63 123 406 419 469 1981", "structure_Å": "C -2.34 7.04 1.91; O -2.14 6.90 3.04; C 1.05 4.65 1.91; O 1.24 4.51 3.04; C 5.72 4.93 1.91; O 5.54 5.06 3.04; C 4.43 2.25 1.91; O 4.61 2.12 3.04; C 2.33 0.14 1.91; O 2.14 0.28 3.04; C 9.11 2.53 1.91; O 8.92 2.67 3.04; C 4.43 9.43 1.91; O 4.62 9.29 3.04; C 2.34 7.32 1.91; O 2.14 7.46 3.04"}}, {"copies": 9, "per_nm²": 9.3, "each_further_copy_eV": {"rev-vdW-DF2": -0.08, "r²SCAN+rVV10": -0.02, "optB88-vdW": -0.14, "RPBE": 0.49, "range": "0.63 eV, 345% of their mean size (0.12 eV without RPBE)", "signs": "differ, but only by RPBE's"}, "mean_of_all_copies_eV": {"rev-vdW-DF2": -1.41, "r²SCAN+rVV10": -1.49, "optB88-vdW": -1.37, "RPBE": -0.92}, "in_rev-vdW-DF2": {"copies_by_their_bonds": {"C to 1 Ru": 8, "C to 1 Si": 1}, "bonds_to_the_slab_Å": {"C–Ru": "1.90", "C–Si": "1.92"}, "to_the_nearest_other_copy_Å": "2.94 to 2.96", "mean_bader_charge_e": -0.22, "work_function_eV": 5.62, "largest_move_of_a_slab_atom_Å": 0.43, "the_last_copy_is_bonded": "C to 1 Si", "the_last_copy's_wavenumbers_cm-1": "63 100 278 338 389 2006", "structure_Å": "C -1.19 9.85 1.89; O -1.42 10.05 3.00; C 6.08 4.71 1.93; O 6.20 4.64 3.08; C 1.19 4.51 1.89; O 1.42 4.31 3.00; C 7.46 0.08 1.93; O 7.34 0.14 3.08; C 2.92 6.95 1.88; O 3.19 6.80 3.00; C -0.97 2.51 1.93; O -1.06 2.60 3.08; C 7.24 7.41 1.89; O 6.97 7.56 3.00; C 4.35 2.28 1.93; O 4.44 2.19 3.08; C 0.00 7.18 2.35; O 0.01 7.19 3.49"}}, {"copies": 10, "per_nm²": 10.3, "each_further_copy_eV": {"rev-vdW-DF2": 0.0, "r²SCAN+rVV10": -0.04, "optB88-vdW": -0.01, "RPBE": 0.72, "range": "0.76 eV, 395% of their mean size (0.04 eV without RPBE)", "signs": "differ, but only by RPBE's"}, "mean_of_all_copies_eV": {"rev-vdW-DF2": -1.27, "r²SCAN+rVV10": -1.34, "optB88-vdW": -1.23, "RPBE": -0.76}, "in_rev-vdW-DF2": {"copies_by_their_bonds": {"C to 1 Ru": 8, "C to 1 Si": 2}, "bonds_to_the_slab_Å": {"C–Ru": "1.90", "C–Si": "1.93"}, "to_the_nearest_other_copy_Å": "2.86 to 2.98", "mean_bader_charge_e": -0.25, "work_function_eV": 5.59, "largest_move_of_a_slab_atom_Å": 0.33, "the_last_copy_is_bonded": "C to 1 Ru", "the_last_copy's_wavenumbers_cm-1": "114 135 411 429 469 1968", "structure_Å": "C 0.04 0.06 2.25; O 0.08 0.11 3.40; C 1.06 4.63 1.91; O 1.22 4.52 3.05; C 9.04 2.66 1.90; O 8.90 2.84 3.03; C 2.22 7.33 1.90; O 2.01 7.40 3.04; C 7.23 0.28 1.87; O 6.97 0.46 2.99; C 4.02 2.54 1.91; O 3.86 2.65 3.05; C 6.17 4.54 1.90; O 6.30 4.37 3.04; C 5.06 7.15 2.25; O 5.04 7.12 3.40; C -2.15 6.91 1.87; O -1.89 6.72 2.98; C 2.87 -0.16 1.90; O 3.09 -0.24 3.03"}}, {"copies": 12, "per_nm²": 12.3, "each_further_copy_eV": {"rev-vdW-DF2": 0.07, "r²SCAN+rVV10": -0.03, "optB88-vdW": 0.1, "RPBE": 0.9, "range": "0.93 eV, 338% of their mean size (0.13 eV without RPBE)", "signs": "too near zero to tell"}, "mean_of_all_copies_eV": {"rev-vdW-DF2": -1.04, "r²SCAN+rVV10": -1.12, "optB88-vdW": -1.01, "RPBE": -0.48}, "in_rev-vdW-DF2": {"copies_by_their_bonds": {"C to 1 Ru": 8, "C to 1 Si": 4}, "bonds_to_the_slab_Å": {"C–Ru": "1.90", "C–Si": "1.91"}, "to_the_nearest_other_copy_Å": "2.88", "mean_bader_charge_e": -0.29, "work_function_eV": 5.69, "largest_move_of_a_slab_atom_Å": 0.18, "the_last_copy_is_bonded": "C to 1 Si", "the_last_copy's_wavenumbers_cm-1": "133 146 280 351 409 1968", "structure_Å": "C 7.29 0.23 1.88; O 7.12 0.35 3.01; C -0.52 9.34 1.88; O -0.35 9.22 3.01; C 6.25 4.56 1.88; O 6.42 4.44 3.01; C 8.98 2.62 1.88; O 8.81 2.74 3.01; C 2.21 7.41 1.88; O 2.05 7.53 3.01; C 5.07 7.17 2.06; O 5.07 7.17 3.21; C 10.15 0.00 2.07; O 10.15 0.00 3.22; C 0.52 5.02 1.88; O 0.35 5.14 3.01; C 7.94 6.95 1.88; O 8.11 6.83 3.01; C 4.55 2.16 1.88; O 4.72 2.04 3.01; C 1.69 2.39 2.07; O 1.69 2.39 3.22; C 3.38 4.78 2.06; O 3.38 4.78 3.21"}}, {"copies": 13, "per_nm²": 13.4, "each_further_copy_eV": {"rev-vdW-DF2": 1.7, "r²SCAN+rVV10": 1.63, "optB88-vdW": 1.76, "RPBE": 2.77, "range": "1.14 eV, 58% of their mean size (0.13 eV without RPBE)", "signs": "agree"}, "mean_of_all_copies_eV": {"rev-vdW-DF2": -0.83, "r²SCAN+rVV10": -0.91, "optB88-vdW": -0.8, "RPBE": -0.23}, "in_rev-vdW-DF2": {"copies_by_their_bonds": {"C to 1 Ru": 8, "C to 1 Si": 5}, "bonds_to_the_slab_Å": {"C–Ru": "1.89 to 1.90", "C–Si": "1.90 to 1.93"}, "to_the_nearest_other_copy_Å": "2.51 to 2.79", "mean_bader_charge_e": -0.3, "work_function_eV": 5.69, "largest_move_of_a_slab_atom_Å": 0.23, "the_last_copy_is_bonded": "C to 1 Ru", "the_last_copy's_wavenumbers_cm-1": "144 177 412 446 474 1972", "structure_Å": "C 2.82 -0.04 1.88; O 3.00 -0.01 3.03; C 6.29 4.55 1.86; O 6.47 4.42 2.99; C 3.48 4.77 2.02; O 3.55 4.75 3.17; C 7.29 0.29 1.86; O 7.14 0.46 2.99; C 1.75 2.33 1.99; O 1.79 2.29 3.14; C 8.96 2.65 1.86; O 8.78 2.78 2.99; C -0.09 7.04 2.16; O -0.14 6.98 3.29; C 2.41 7.43 1.88; O 2.38 7.61 3.03; C 0.76 4.70 1.89; O 0.71 4.63 3.05; C -2.59 7.07 1.89; O -2.64 7.00 3.05; C 10.10 0.09 2.02; O 10.06 0.14 3.17; C 4.99 7.21 1.99; O 4.95 7.24 3.14; C 4.62 2.19 1.86; O 4.82 2.10 2.99"}}, {"copies": 14, "per_nm²": 14.4, "each_further_copy_eV": {"rev-vdW-DF2": 1.43, "r²SCAN+rVV10": 1.37, "optB88-vdW": 1.51, "RPBE": 2.55, "range": "1.18 eV, 69% of their mean size (0.14 eV without RPBE)", "signs": "agree"}, "mean_of_all_copies_eV": {"rev-vdW-DF2": -0.67, "r²SCAN+rVV10": -0.75, "optB88-vdW": -0.63, "RPBE": -0.03}, "in_rev-vdW-DF2": {"copies_by_their_bonds": {"C to 1 Ru": 8, "C to 1 Si": 6}, "bonds_to_the_slab_Å": {"C–Ru": "1.90", "C–Si": "1.90 to 1.91"}, "to_the_nearest_other_copy_Å": "2.51 to 2.73", "mean_bader_charge_e": -0.32, "work_function_eV": 5.74, "largest_move_of_a_slab_atom_Å": 0.2, "the_last_copy_is_bonded": "C to 1 Ru", "the_last_copy's_wavenumbers_cm-1": "136 285 415 449 491 1958", "structure_Å": "C 0.07 7.28 1.99; O 0.10 7.32 3.13; C 5.17 7.15 2.00; O 5.22 7.12 3.14; C 6.28 4.52 1.85; O 6.46 4.39 2.98; C 10.07 0.01 2.00; O 10.02 0.03 3.15; C 2.46 0.06 1.87; O 2.44 0.08 3.03; C 0.59 4.83 1.87; O 0.43 4.80 3.01; C 8.94 2.65 1.84; O 8.75 2.77 2.98; C 1.62 9.47 1.99; O 1.60 9.44 3.13; C 7.49 0.22 1.87; O 7.47 0.36 3.01; C 2.62 7.12 1.87; O 2.65 7.11 3.03; C 4.48 2.35 1.87; O 4.62 2.38 3.01; C 1.63 2.47 2.00; O 1.59 2.51 3.15; C 3.42 4.71 2.00; O 3.46 4.67 3.15; C 7.74 6.95 1.87; O 7.77 6.79 3.01"}}], "denser_layers": "The search stopped once further copies bound over 3.5 eV more weakly than a lone one on PET-MAD. Beyond 12 in the cell further copies are unbound against CO(g) in every method, so those rows are forced packings. A real layer may saturate well before that.", "whether_the_methods_agree_on_further_copies": {"margin_eV": 0.05, "on_each_member's_sign": {"agree": 6, "disagree": 1, "too_close_to_tell": 2}, "on_each_pair's_order": {"agree": 33, "disagree": 0, "too_close_to_tell": 3}}, "run_times": ["a search for a fragment's layers with the learned potential PET-MAD (92 atoms): 1,372 s on 16 vCPUs (AMD EPYC).", "anneals by molecular dynamics, and relaxations with a learned potential, and not DFT, 9 runs (66 to 92 atoms): 35 to 174 s each on one shared H100.", "relaxations with a learned potential, and not DFT, 9 runs (66 to 92 atoms): 1 to 5 s each on one shared H100.", "rev-vdW-DF2 relaxation of a slab in our DFT code, 35 runs (64 to 92 atoms): 22 to 199 s each on 16 vCPUs (AMD EPYC).", "rev-vdW-DF2 single point on a slab in our DFT code, with a search for lower electronic states, 11 runs (64 to 92 atoms): 13 to 260 s each on 16 vCPUs (AMD EPYC).", "r²SCAN+rVV10 single point on a slab in our DFT code, with a search for lower electronic states, 10 runs (64 to 92 atoms): 57 to 173 s each on 16 vCPUs (AMD EPYC).", "optB88-vdW single point on a slab in our DFT code, with a search for lower electronic states, 10 runs (64 to 92 atoms): 25 to 54 s each on 16 vCPUs (AMD EPYC).", "RPBE single point on a slab in our DFT code, with a search for lower electronic states, 10 runs (64 to 92 atoms): 15 to 38 s each on 16 vCPUs (AMD EPYC).", "rev-vdW-DF2 force constants of an adsorbate by finite differences in our DFT code, 9 runs (66 to 92 atoms): 147 to 207 s each on 16 vCPUs (AMD EPYC)."]}